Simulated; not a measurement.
{"formula": "La3ONS2", "space_group": "C2/m", "property": "point defect", "of": {"defect": "Ni on La's site", "site": ["La", "4i", 0.2014, 0, 0.6706]}, "method": {"name": "r²SCAN supercell at one k-point, searched from several starting structures in PBEsol, corrected for its size, and set against HSE06's band edges", "program": "VASP 6.6.1, with our DFT code for the band edges and the permittivity, and pydefect 0.10.1 for the correction", "known_error": "Twenty-nine levels of Ti to Cu, nearly all in tetrahedral semiconductors, were 0.2 eV from measured ones on average, but both in gaps of over 3.5 eV were 0.8 too high; formation energies were 0.5 eV off for Schottky and Frenkel pairs, nearly all in halides, and a like calculation of neutral oxygen vacancies was 0.8 eV off."}, "notes": ["Only the nearest neighbours are listed, so longer bonds may be left out.", "The remaining notes are on the crystal's structure and ground state.", "The gap in r²SCAN is typically 20 to 30% too narrow, by our tests."], "caution": "Some of these results are doubtful; see the notes after them.", "values": {"stable_charges": null, "transition_levels": null, "formation_energy_with_fermi_level_at_valence_band_top_eV": null, "formation_energy_with_fermi_level_in_mid_gap_eV": null}, "structure": {"cell": {"a": 15.88, "b": 4.091, "c": 10.07, "beta": 97.78}, "sites": [["La", "4i", 0.0447, 0, 0.2696], ["La", "4i", 0.2014, 0, 0.6706], ["La", "4i", 0.3854, 0, 0.0481], ["O", "4i", 0.4663, 0, 0.8565], ["N", "4i", 0.1013, 0, 0.8105], ["S", "4i", 0.2108, 0, 0.1552], ["S", "4i", 0.369, 0, 0.5235]], "relaxed_in": "r²SCAN", "starting_structure": "a calculated one, made by putting other elements into a structure from the Materials Project or the Crystallography Open Database and relaxing it with the learned potential PET-OMat"}, "ground_state": {"method": "r²SCAN", "program": "our DFT code", "energy_above_hull_meV_per_atom": 4, "magnetic_order": "none"}, "notes_on_the_results": {"notes": ["Charges from +1 to −3 were calculated, in a supercell of 56 atoms whose images lie 10.0 Å apart. There, at one mean-value k-point, away from Γ, VASP relaxed 26 defect structures with PBEsol, and then, with r²SCAN, the best at each charge that the defect held. A relaxation stops, often at its first step in the second functional, once it is predicted to gain under 4 meV more in the first or 8 meV in the second, and that gain is counted. One that runs out of steps may have up to 50 meV left. The size correction (after Kumagai and Oba) uses a static permittivity of 15.0 to 19.7 by axis. Of three sites it is on the one that is lowest at a charge of −1, by 0.38 and 1.05 eV in PBEsol. Its other charges were started only there, and on another site its levels may differ.", "The band edges are HSE06's, by our DFT code, 2.9 eV apart. Aligned by the mean electrostatic potential, HSE06's valence-band top lies 0.47 eV below r²SCAN's, and its conduction-band bottom 0.16 eV above r²SCAN's, whose gap is 2.29 eV with the supercell's settings. Unless it is said below, a deep level stays put while those edges move, so its depth changes by that edge's shift.", "The defect's levels aren't settled, since at a charge of +1 and −3 a run didn't finish or didn't settle.", "The study goes on without counting those runs of the defect, so none of the numbers below is settled. As the Fermi level rises through the gap, the defect's charge goes from +1 to 0, then −1, then −2. (+1/0) lies 0.38 eV above the valence-band top and 2.55 eV below the conduction-band bottom. (0/−1) lies 0.98 eV above the valence-band top and 1.95 eV below the conduction-band bottom. (−1/−2) lies 2.28 eV above the valence-band top and 0.65 eV below the conduction-band bottom.", "At a charge of −1, with two unpaired electrons and 75% of the atoms' spin on one Ni, it has 1 N at 1.80 Å and 2 S at 2.29 Å, where La had 1 N at 2.26 Å and 4 S at 2.93 Å (of which 2 S are now 3.94 Å away), and lies 1.2 Å off the site. At a charge of −2, with one unpaired electron and 88% of the atoms' spin on one Ni, it has 1 N at 1.90 Å and 2 S at 2.27 Å, where La had 1 N at 2.26 Å and 4 S at 2.93 Å (of which 2 S are now 4.11 Å away), and lies 1.4 Å off the site. At a charge of 0, with three unpaired electrons and 83% of the atoms' spin on one Ni and one N, it has 1 N at 1.73 Å and 2 S at 2.23 Å, where La had 1 N at 2.26 Å and 4 S at 2.93 Å (of which 2 S are now 3.96 Å away), and lies 1.2 Å off the site. At a charge of +1, with four unpaired electrons and 78% of the atoms' spin on one Ni and one N, it has 1 N at 1.77 Å and 3 S at 2.40 to 2.43 Å, where La had 1 N at 2.26 Å and 4 S at 2.93 Å (of which 1 S is now 3.44 Å away), and lies 0.5 Å off the site, and 2 S atoms have moved 0.7 to 0.8 Å off their sites.", "Formation energy, not settled: 3.68 eV with the Fermi level in mid-gap (3.78 eV at the valence-band top and 1.56 eV at the conduction-band bottom), under the conditions of growth that favour the defect most, with chemical potentials, counted from the elements at 0 K, of 0.00 eV for Ni and −2.46 eV for La, in equilibrium with N₂ gas at 1000 K and 1 bar, elemental Ni, solid La₄N₂S₃ from the Materials Project and solid La₃NS₃ from the Materials Project. These energies put the crystal 4 meV per atom above its competing phases of other formulas, which is within the functional's error, so it is taken as level with them, which narrows the chemical potentials' range or fixes them.", "At a charge of 0 the defect can capture an electron from the conduction-band bottom, which frees 1.95 eV. Its luminescence isn't settled, since its levels aren't, so these numbers are only for information. The atoms then move, by 2.2 amu^½ Å in mass-weighted distance, and give 0.66 eV to phonons, so the emission peaks at 1.29 eV. Of that relaxation, 0.22 eV is the correction for the cell's size, mostly for the ions' polarisation beyond it. The motion and its forces are only those within the cell. By the forces that set off that motion, the phonons' mean energy is 48 meV, and so the Huang–Rhys factor is 14. That makes the band 0.42 eV wide at half its height in the cold, and 0.49 eV at 300 K. The two states' parabolas cross 0.63 eV up, which is the classical barrier to capture without light. Any error in HSE06's gap passes into these energies.", "At a charge of +1 and −3 at least one starting structure didn't settle, or rearranged the whole cell, and is left out. Where Ni has a partly filled d or f shell, its levels are less sure, since r²SCAN misplaces such a shell. The spin isn't settled, since with two unpaired electrons the charge of +1 lies only about 0.01 eV higher than with four. Much of the conduction-band bottom lies on La, whose 4f levels r²SCAN misplaces, so the defect's levels are less sure than usual."]}, "run_times": {"this_property": ["Our DFT code, r²SCAN single point (14 atoms, 36 k-points): 15 s on 4 vCPUs (Intel Xeon).", "Our DFT code, HSE06 single point with band energies (14 atoms, 36 k-points, bands at 3 k-points): 3.4 min on 16 vCPUs (Intel Xeon).", "Our DFT code, r²SCAN single point with band energies (14 atoms, 60 k-points, bands at 4 k-points): 25 s on 4 vCPUs (Intel Xeon).", "Our DFT code, r²SCAN DFPT Γ-point phonons, permittivity and Born charges with their ground state (14 atoms, 60 k-points, further k-points of its own for the field's response): 52 s on 16 vCPUs (AMD EPYC).", "pydefect, finite-size charge corrections, 26 runs: 1 to 3 s each on 4 vCPUs, summing to 59 s.", "Its runs, timed or not, include those on the perfect crystal, and any on an element, but not those behind its hull of competing phases."]}}